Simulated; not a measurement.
{"material": "amorphous Ga₂Zr₂O₇ on 4H-SiC", "family": "amorphous insulators on GaN and silicon carbide", "design": {"channel": "4H-SiC", "host": "Zr", "guest": "Ga", "share": 0.5, "nitrogen": 0}, "what": "one periodic stack of amorphous Ga₂Zr₂O₇ and 4H-SiC(0001), with two interfaces", "formula": "Ga18Zr18C120H24O75Si120", "method": "Quenched from the melt with the learned potential PET-MAD, and partly relaxed in r²SCAN with the channel's inner planes held. The barriers use this stack's line-up, HSE06 edges for the channel, and dielectric-dependent PBE0 edges for the vibrating glass. The channel is two mirrored halves, whose backs are capped with hydrogen and face each other across a gap.", "check_against_measurements": {"summary": "Barriers for holes were compared with 18 photoemission values from three groups, mostly of simple oxides on GaN. A change of insulator within one group's values was 0.63 eV off, against 1.03 eV for predicting no change, but among the metal oxides alone it was hardly better than predicting no change. Barriers for electrons failed the same check (1.6 eV off, no better than no change), and oxynitrides, the interface's own dipole and the other properties are unchecked.", "properties": {"barrier for holes": {"bar": "missed, with an error in a change of 0.63 eV, where 0.5 was allowed and predicting no change gives 1.03", "least_change_taken_as_resolved": "0.65 eV"}}, "failed": {"barrier for electrons": "an error in a change of 1.63 eV, against a bar of 0.50 and 1.60 for predicting no change"}}, "known_limit": "Against 12 measured cases on GaN and SiC, ten of this method's conduction edges were within about 0.8 eV, as often high as low. MgO's was about 3 eV too low, and that of an oxide of Al and Ti 1.5 eV too high. So a change in the barrier for electrons between insulators was no better than predicting none.", "caveats": ["By our own rule, a cell is partly crystallised if its cations' strongest Bragg peak is over half a perfect crystal's. Glassy ones have 0.15 to 0.4 of it, and some lie between.", "The hybrid's gaps of these glasses can miss those of real films by about 2 eV either way. Silica's is 9.9 eV against a measured 8.9 (Afanas'ev and Stesmans, 2000), and MgO's barriers on GaN are 2.3 eV for holes and 0.1 for electrons, against a measured 1.2 and 2.8 (Supardan and colleagues, 2019)."], "quench_ps": 13.8, "partly_crystallised": false, "strongest_bragg_peak_of_the_cations": 0.231, "barriers_ev": {"electrons": 0.129, "holes": 2.381}, "r2scan_gap_at_one_k_point_ev": 2.449, "largest_force_left_ev_angstrom": 0.076, "structure_from_learned_potential": {"lattice_angstrom": [[9.228, 5.328, 0.0], [-9.228, 5.328, 0.0], [0.0, 0.0, 43.539]], "sites_fractional": [["Si", 0.9994, 0.4988, 0.6295], ["Si", 0.1662, 0.8374, 0.6301], ["Si", 1.0, 0.0012, 0.6294], ["Si", 0.1668, 0.3327, 0.6307], ["Si", 0.3318, 0.6707, 0.6307], ["Si", 0.3318, 0.1677, 0.6296], ["Si", 0.497, 0.5015, 0.6304], ["Si", 0.6647, 0.835, 0.628], ["Si", 0.5038, 0.0018, 0.6305], ["Si", 0.6685, 0.3367, 0.6313], ["Si", 0.8331, 0.6665, 0.6279], ["Si", 0.8347, 0.166, 0.6295], ["C", 0.1647, 0.6682, 0.6157], ["C", 0.3358, 0.0016, 0.6156], ["C", 0.1658, 0.1681, 0.6146], ["C", 0.3314, 0.5015, 0.6162], ["C", 0.4987, 0.8343, 0.6146], ["C", 0.5008, 0.336, 0.6163], ["C", 0.6649, 0.6667, 0.6152], ["C", 0.8328, 0.0002, 0.6146], ["C", 0.6685, 0.1693, 0.6161], ["C", 0.834, 0.5002, 0.6147], ["C", 0.9996, 0.8345, 0.6149], ["C", 0.0011, 0.333, 0.6156], ["Si", 0.1662, 0.667, 0.5721], ["Si", 0.334, 0.0001, 0.5721], ["Si", 0.1664, 0.1671, 0.5717], ["Si", 0.3327, 0.5, 0.5723], ["Si", 0.4993, 0.8334, 0.5716], ["Si", 0.5002, 0.3338, 0.5724], ["Si", 0.6659, 0.6662, 0.5716], ["Si", 0.8333, 0.0002, 0.5715], ["Si", 0.6667, 0.1671, 0.5722], ["Si", 0.8334, 0.4997, 0.5716], ["Si", 0.0003, 0.8336, 0.5716], ["Si", 0.0003, 0.3331, 0.5719], ["C", 0.1667, 0.5, 0.5573], ["C", 0.3333, 0.8333, 0.5573], ["C", 0.1667, 1.0, 0.5573], ["C", 0.3333, 0.3333, 0.5573], ["C", 0.5, 0.6667, 0.5573], ["C", 0.5, 0.1667, 0.5573], ["C", 0.6667, 0.5, 0.5573], ["C", 0.8333, 0.8333, 0.5573], ["C", 0.6667, 1.0, 0.5573], ["C", 0.8333, 0.3333, 0.5573], ["C", 0.0, 0.6667, 0.5573], ["C", 0.0, 0.1667, 0.5573], ["Si", 0.1667, 0.5, 0.5138], ["Si", 0.3333, 0.8333, 0.5138], ["Si", 0.1667, 1.0, 0.5138], ["Si", 0.3333, 0.3333, 0.5138], ["Si", 0.5, 0.6667, 0.5138], ["Si", 0.5, 0.1667, 0.5138], ["Si", 0.6667, 0.5, 0.5138], ["Si", 0.8333, 0.8333, 0.5138], ["Si", 0.6667, 1.0, 0.5138], ["Si", 0.8333, 0.3333, 0.5138], ["Si", 0.0, 0.6667, 0.5138], ["Si", 0.0, 0.1667, 0.5138], ["C", 0.1667, 0.6667, 0.4993], ["C", 0.3333, 0.0, 0.4993], ["C", 0.1667, 0.1667, 0.4993], ["C", 0.3333, 0.5, 0.4993], ["C", 0.5, 0.8333, 0.4993], ["C", 0.5, 0.3333, 0.4993], ["C", 0.6667, 0.6667, 0.4993], ["C", 0.8333, 0.0, 0.4993], ["C", 0.6667, 0.1667, 0.4993], ["C", 0.8333, 0.5, 0.4993], ["C", 0.0, 0.8333, 0.4993], ["C", 0.0, 0.3333, 0.4993], ["Si", 0.1667, 0.6667, 0.4559], ["Si", 0.3333, 0.0, 0.4559], ["Si", 0.1667, 0.1667, 0.4559], ["Si", 0.3333, 0.5, 0.4559], ["Si", 0.5, 0.8333, 0.4559], ["Si", 0.5, 0.3333, 0.4559], ["Si", 0.6667, 0.6667, 0.4559], ["Si", 0.8333, 0.0, 0.4559], ["Si", 0.6667, 0.1667, 0.4559], ["Si", 0.8333, 0.5, 0.4559], ["Si", 0.0, 0.8333, 0.4559], ["Si", 0.0, 0.3333, 0.4559], ["C", 1.0, 0.5, 0.4416], ["C", 0.1667, 0.8333, 0.4416], ["C", 0.0, 0.0, 0.4416], ["C", 0.1667, 0.3333, 0.4416], ["C", 0.3333, 0.6667, 0.4416], ["C", 0.3333, 0.1667, 0.4416], ["C", 0.5, 0.5, 0.4416], ["C", 0.6667, 0.8333, 0.4416], ["C", 0.5, 1.0, 0.4416], ["C", 0.6667, 0.3333, 0.4416], ["C", 0.8333, 0.6667, 0.4416], ["C", 0.8333, 0.1667, 0.4416], ["Si", 1.0, 0.5, 0.3981], ["Si", 0.1667, 0.8333, 0.3981], ["Si", 0.0, 0.0, 0.3981], ["Si", 0.1667, 0.3333, 0.3981], ["Si", 0.3333, 0.6667, 0.3981], ["Si", 0.3333, 0.1667, 0.3981], ["Si", 0.5, 0.5, 0.3981], ["Si", 0.6667, 0.8333, 0.3981], ["Si", 0.5, 1.0, 0.3981], ["Si", 0.6667, 0.3333, 0.3981], ["Si", 0.8333, 0.6667, 0.3981], ["Si", 0.8333, 0.1667, 0.3981], ["C", 0.1667, 0.6667, 0.3836], ["C", 0.3333, 0.0, 0.3836], ["C", 0.1667, 0.1667, 0.3836], ["C", 0.3333, 0.5, 0.3836], ["C", 0.5, 0.8333, 0.3836], ["C", 0.5, 0.3333, 0.3836], ["C", 0.6667, 0.6667, 0.3836], ["C", 0.8333, 0.0, 0.3836], ["C", 0.6667, 0.1667, 0.3836], ["C", 0.8333, 0.5, 0.3836], ["C", 0.0, 0.8333, 0.3836], ["C", 0.0, 0.3333, 0.3836], ["H", 0.1667, 0.6667, 0.359], ["H", 0.3333, 0.0, 0.359], ["H", 0.1667, 0.1667, 0.359], ["H", 0.3333, 0.5, 0.359], ["H", 0.5, 0.8333, 0.359], ["H", 0.5, 0.3333, 0.359], ["H", 0.6667, 0.6667, 0.359], ["H", 0.8333, 0.0, 0.359], ["H", 0.6667, 0.1667, 0.359], ["H", 0.8333, 0.5, 0.359], ["H", 0.0, 0.8333, 0.359], ["H", 0.0, 0.3333, 0.359], ["Si", 0.9983, 0.5006, 0.0009], ["Si", 0.1678, 0.8328, 0.0004], ["Si", 0.0022, 0.0058, 0.9977], ["Si", 0.1673, 0.3341, 0.9999], ["Si", 0.3318, 0.6628, 0.0001], ["Si", 0.3316, 0.1662, 0.9995], ["Si", 0.4994, 0.5024, 0.9992], ["Si", 0.6663, 0.8338, 0.9998], ["Si", 0.4966, 0.996, 0.9996], ["Si", 0.6648, 0.3305, 0.0002], ["Si", 0.8296, 0.6693, 0.9999], ["Si", 0.8309, 0.166, 0.0001], ["C", 0.1652, 0.6649, 0.0147], ["C", 0.3333, 0.0002, 0.0144], ["C", 0.1667, 0.168, 0.0143], ["C", 0.3329, 0.4986, 0.0148], ["C", 0.4981, 0.8316, 0.0139], ["C", 0.4997, 0.334, 0.0133], ["C", 0.6654, 0.6675, 0.0149], ["C", 0.8339, 0.0007, 0.0137], ["C", 0.6631, 0.1639, 0.0145], ["C", 0.8314, 0.501, 0.0138], ["C", 0.9994, 0.8353, 0.0128], ["C", 0.9988, 0.3337, 0.014], ["Si", 0.1664, 0.6661, 0.058], ["Si", 0.3336, 0.0002, 0.0577], ["Si", 0.1665, 0.1668, 0.0575], ["Si", 0.3334, 0.4996, 0.0578], ["Si", 0.4996, 0.8329, 0.0576], ["Si", 0.4997, 0.3334, 0.0573], ["Si", 0.6664, 0.6668, 0.0579], ["Si", 0.8337, 1.0, 0.0573], ["Si", 0.6655, 0.1657, 0.0578], ["Si", 0.833, 0.5002, 0.0577], ["Si", 0.9997, 0.834, 0.0571], ["Si", 0.0, 0.3333, 0.0577], ["C", 0.1667, 0.5, 0.0722], ["C", 0.3333, 0.8333, 0.0722], ["C", 0.1667, 1.0, 0.0722], ["C", 0.3333, 0.3333, 0.0722], ["C", 0.5, 0.6667, 0.0722], ["C", 0.5, 0.1667, 0.0722], ["C", 0.6667, 0.5, 0.0722], ["C", 0.8333, 0.8333, 0.0722], ["C", 0.6667, 1.0, 0.0722], ["C", 0.8333, 0.3333, 0.0722], ["C", 0.0, 0.6667, 0.0722], ["C", 0.0, 0.1667, 0.0722], ["Si", 0.1667, 0.5, 0.1157], ["Si", 0.3333, 0.8333, 0.1157], ["Si", 0.1667, 1.0, 0.1157], ["Si", 0.3333, 0.3333, 0.1157], ["Si", 0.5, 0.6667, 0.1157], ["Si", 0.5, 0.1667, 0.1157], ["Si", 0.6667, 0.5, 0.1157], ["Si", 0.8333, 0.8333, 0.1157], ["Si", 0.6667, 1.0, 0.1157], ["Si", 0.8333, 0.3333, 0.1157], ["Si", 0.0, 0.6667, 0.1157], ["Si", 0.0, 0.1667, 0.1157], ["C", 0.1667, 0.6667, 0.1301], ["C", 0.3333, 0.0, 0.1301], ["C", 0.1667, 0.1667, 0.1301], ["C", 0.3333, 0.5, 0.1301], ["C", 0.5, 0.8333, 0.1301], ["C", 0.5, 0.3333, 0.1301], ["C", 0.6667, 0.6667, 0.1301], ["C", 0.8333, 0.0, 0.1301], ["C", 0.6667, 0.1667, 0.1301], ["C", 0.8333, 0.5, 0.1301], ["C", 0.0, 0.8333, 0.1301], ["C", 0.0, 0.3333, 0.1301], ["Si", 0.1667, 0.6667, 0.1735], ["Si", 0.3333, 0.0, 0.1735], ["Si", 0.1667, 0.1667, 0.1735], ["Si", 0.3333, 0.5, 0.1735], ["Si", 0.5, 0.8333, 0.1735], ["Si", 0.5, 0.3333, 0.1735], ["Si", 0.6667, 0.6667, 0.1735], ["Si", 0.8333, 0.0, 0.1735], ["Si", 0.6667, 0.1667, 0.1735], ["Si", 0.8333, 0.5, 0.1735], ["Si", 0.0, 0.8333, 0.1735], ["Si", 0.0, 0.3333, 0.1735], ["C", 1.0, 0.5, 0.1878], ["C", 0.1667, 0.8333, 0.1878], ["C", 0.0, 0.0, 0.1878], ["C", 0.1667, 0.3333, 0.1878], ["C", 0.3333, 0.6667, 0.1878], ["C", 0.3333, 0.1667, 0.1878], ["C", 0.5, 0.5, 0.1878], ["C", 0.6667, 0.8333, 0.1878], ["C", 0.5, 1.0, 0.1878], ["C", 0.6667, 0.3333, 0.1878], ["C", 0.8333, 0.6667, 0.1878], ["C", 0.8333, 0.1667, 0.1878], ["Si", 1.0, 0.5, 0.2313], ["Si", 0.1667, 0.8333, 0.2313], ["Si", 0.0, 0.0, 0.2313], ["Si", 0.1667, 0.3333, 0.2313], ["Si", 0.3333, 0.6667, 0.2313], ["Si", 0.3333, 0.1667, 0.2313], ["Si", 0.5, 0.5, 0.2313], ["Si", 0.6667, 0.8333, 0.2313], ["Si", 0.5, 1.0, 0.2313], ["Si", 0.6667, 0.3333, 0.2313], ["Si", 0.8333, 0.6667, 0.2313], ["Si", 0.8333, 0.1667, 0.2313], ["C", 0.1667, 0.6667, 0.2458], ["C", 0.3333, 0.0, 0.2458], ["C", 0.1667, 0.1667, 0.2458], ["C", 0.3333, 0.5, 0.2458], ["C", 0.5, 0.8333, 0.2458], ["C", 0.5, 0.3333, 0.2458], ["C", 0.6667, 0.6667, 0.2458], ["C", 0.8333, 0.0, 0.2458], ["C", 0.6667, 0.1667, 0.2458], ["C", 0.8333, 0.5, 0.2458], ["C", 0.0, 0.8333, 0.2458], ["C", 0.0, 0.3333, 0.2458], ["H", 0.1667, 0.6667, 0.2704], ["H", 0.3333, 0.0, 0.2704], ["H", 0.1667, 0.1667, 0.2704], ["H", 0.3333, 0.5, 0.2704], ["H", 0.5, 0.8333, 0.2704], ["H", 0.5, 0.3333, 0.2704], ["H", 0.6667, 0.6667, 0.2704], ["H", 0.8333, 0.0, 0.2704], ["H", 0.6667, 0.1667, 0.2704], ["H", 0.8333, 0.5, 0.2704], ["H", 0.0, 0.8333, 0.2704], ["H", 0.0, 0.3333, 0.2704], ["O", 0.8659, 0.3954, 0.8483], ["O", 0.2709, 0.2544, 0.9027], ["O", 0.5928, 0.3467, 0.7387], ["O", 0.8017, 0.6127, 0.7215], ["Zr", 0.671, 0.1506, 0.9328], ["O", 0.8144, 0.6604, 0.9614], ["Ga", 0.5318, 0.9433, 0.7601], ["Zr", 0.9441, 0.8332, 0.8169], ["O", 0.3278, 0.6873, 0.6678], ["O", 0.5065, 0.8782, 0.7207], ["O", 0.2969, 0.274, 0.8382], ["Ga", 0.6794, 0.9934, 0.6946], ["O", 0.0301, 0.8929, 0.7313], ["O", 0.0044, 0.0002, 0.6665], ["O", 0.2816, 0.4923, 0.8573], ["Zr", 0.2431, 0.5796, 0.7609], ["Ga", 0.8559, 0.1197, 0.8115], ["O", 0.8004, 0.8299, 0.8999], ["O", 0.2101, 0.7312, 0.8404], ["Zr", 0.9965, 0.6985, 0.7505], ["O", 0.5031, 0.749, 0.8395], ["Ga", 0.2662, 0.8475, 0.8073], ["O", 0.5177, 0.3857, 0.7984], ["O", 0.3178, 0.6457, 0.9628], ["O", 0.153, 0.9549, 0.9137], ["O", 0.8688, 0.6237, 0.8291], ["Ga", 0.4612, 0.282, 0.8993], ["O", 0.8565, 0.2776, 0.7907], ["O", 0.3895, 0.0375, 0.823], ["O", 0.1024, 0.8329, 0.7889], ["Ga", 0.8918, 0.2706, 0.8762], ["O", 0.1653, 0.3418, 0.962], ["O", 0.3017, 0.2602, 0.7223], ["O", 0.5052, 0.5194, 0.962], ["Zr", 0.6374, 0.5339, 0.7631], ["O", 0.5215, 0.5657, 0.7262], ["O", 0.7595, 0.882, 0.7186], ["O", 0.9097, 0.4319, 0.7221], ["O", 0.1763, 0.709, 0.7305], ["Ga", 0.3454, 0.429, 0.7004], ["O", 0.1725, 0.8531, 0.6678], ["O", 0.1843, 0.8304, 0.9635], ["O", 0.3263, 0.1602, 0.9621], ["O", 0.7838, 0.8806, 0.8326], ["O", 0.5378, 0.1156, 0.7639], ["Ga", 0.375, 0.1975, 0.8115], ["Ga", 0.9794, 0.8419, 0.8922], ["O", 0.5975, 0.5469, 0.8525], ["Ga", 0.626, 0.8074, 0.8053], ["O", 0.4629, 0.9244, 0.8807], ["Ga", 0.8346, 0.4989, 0.6888], ["Zr", 0.675, 0.8948, 0.8733], ["O", 0.817, 0.1666, 0.963], ["O", 0.7756, 0.1565, 0.7225], ["O", 0.3165, 0.1668, 0.6663], ["Zr", 0.7446, 0.2862, 0.7525], ["Zr", 0.3272, 0.6987, 0.8689], ["O", 0.0457, 0.9165, 0.8546], ["Ga", 0.9172, 0.4708, 0.8087], ["Ga", 0.175, 0.1232, 0.9365], ["O", 0.0722, 0.3589, 0.899], ["Zr", 0.1599, 0.0564, 0.6984], ["O", 0.5185, 0.7233, 0.9008], ["Ga", 0.8974, 0.9491, 0.7492], ["Ga", 0.1608, 0.2229, 0.7631], ["O", 0.0316, 0.1516, 0.7276], ["Zr", 0.7437, 0.4899, 0.8645], ["Zr", 0.8216, 0.5069, 0.9345], ["O", 0.8231, 0.6556, 0.6658], ["O", 0.2019, 0.4617, 0.7208], ["O", 0.5159, 0.9944, 0.6682], ["O", 0.4947, 0.5166, 0.6688], ["O", 0.8159, 0.4985, 0.7744], ["O", 0.279, 0.1438, 0.7745], ["O", 0.6805, 0.3502, 0.6686], ["O", 0.9945, 0.5023, 0.9611], ["O", 0.7574, 0.0873, 0.8983], ["Zr", 0.1566, 0.4962, 0.9361], ["O", 0.2348, 0.4051, 0.7816], ["O", 0.6778, 0.3285, 0.962], ["Zr", 0.6282, 0.6776, 0.9314], ["O", 0.4954, 0.9907, 0.9609], ["O", 0.8411, 0.1572, 0.6676], ["O", 0.6647, 0.8267, 0.9624], ["O", 0.5573, 0.2679, 0.8625], ["Zr", 0.311, 0.9094, 0.9273], ["Zr", 0.3216, 0.8388, 0.6963], ["O", 0.0802, 0.5714, 0.7833], ["O", 0.6632, 0.8365, 0.666], ["O", 0.6891, 0.0649, 0.8401], ["O", 0.9043, 0.6394, 0.8969], ["O", 0.526, 0.629, 0.7871], ["O", 0.0125, 0.0242, 0.9604], ["O", 0.9807, 0.066, 0.7862], ["O", 0.1652, 0.3337, 0.6692], ["O", 0.2256, 0.6937, 0.9102], ["O", 0.8187, 0.7561, 0.7733], ["Ga", 0.1707, 0.2927, 0.8677], ["O", 0.6945, 0.9641, 0.7803], ["Zr", 0.4326, 0.4963, 0.826], ["Zr", 0.6835, 0.6911, 0.6963], ["Zr", 0.9889, 0.306, 0.7011], ["O", 0.9827, 0.2011, 0.8485], ["O", 0.4711, 0.1276, 0.9157], ["O", 0.9869, 0.4831, 0.6675], ["O", 0.3739, 0.7944, 0.7812], ["Ga", 0.4138, 0.1762, 0.7421], ["Ga", 0.5325, 0.0831, 0.8532], ["O", 0.3218, 0.0159, 0.7169], ["O", 0.7965, 0.3434, 0.9062], ["O", 0.625, 0.4689, 0.9105]]}, "structure_after_r2scan": {"lattice_angstrom": [[9.228, 5.328, 0.0], [-9.228, 5.328, 0.0], [0.0, 0.0, 43.539]], "sites_fractional": [["Si", 0.9991, 0.4982, 0.6293], ["Si", 0.1664, 0.8365, 0.6299], ["Si", 1.0, 0.0002, 0.6292], ["Si", 0.1667, 0.3321, 0.6303], ["Si", 0.3319, 0.67, 0.6303], ["Si", 0.3315, 0.1668, 0.6294], ["Si", 0.4968, 0.5006, 0.6302], ["Si", 0.665, 0.8346, 0.628], ["Si", 0.5038, 0.0012, 0.6302], ["Si", 0.668, 0.3358, 0.6312], ["Si", 0.8332, 0.6659, 0.6279], ["Si", 0.8347, 0.1655, 0.6293], ["C", 0.1646, 0.6675, 0.6157], ["C", 0.3358, 0.0011, 0.6156], ["C", 0.1657, 0.1673, 0.6146], ["C", 0.3315, 0.5012, 0.6162], ["C", 0.499, 0.8337, 0.6146], ["C", 0.5003, 0.335, 0.6163], ["C", 0.665, 0.6663, 0.6153], ["C", 0.8331, 0.9996, 0.6147], ["C", 0.6685, 0.1688, 0.6161], ["C", 0.8337, 0.4997, 0.6147], ["C", 0.9996, 0.8336, 0.615], ["C", 0.0009, 0.3326, 0.6155], ["Si", 0.1662, 0.6669, 0.572], ["Si", 0.334, 0.0001, 0.5721], ["Si", 0.1663, 0.1669, 0.5717], ["Si", 0.3328, 0.5, 0.5722], ["Si", 0.4994, 0.8333, 0.5716], ["Si", 0.5002, 0.3337, 0.5723], ["Si", 0.6659, 0.6662, 0.5716], ["Si", 0.8334, 0.0001, 0.5715], ["Si", 0.6668, 0.1671, 0.5722], ["Si", 0.8334, 0.4996, 0.5716], ["Si", 0.0002, 0.8334, 0.5716], ["Si", 0.0003, 0.3329, 0.5718], ["C", 0.1667, 0.5, 0.5573], ["C", 0.3333, 0.8333, 0.5573], ["C", 0.1667, 1.0, 0.5573], ["C", 0.3333, 0.3333, 0.5573], ["C", 0.5, 0.6667, 0.5573], ["C", 0.5, 0.1667, 0.5573], ["C", 0.6667, 0.5, 0.5573], ["C", 0.8333, 0.8333, 0.5573], ["C", 0.6667, 1.0, 0.5573], ["C", 0.8333, 0.3333, 0.5573], ["C", 0.0, 0.6667, 0.5573], ["C", 0.0, 0.1667, 0.5573], ["Si", 0.1667, 0.5, 0.5138], ["Si", 0.3333, 0.8333, 0.5138], ["Si", 0.1667, 1.0, 0.5138], ["Si", 0.3333, 0.3333, 0.5138], ["Si", 0.5, 0.6667, 0.5138], ["Si", 0.5, 0.1667, 0.5138], ["Si", 0.6667, 0.5, 0.5138], ["Si", 0.8333, 0.8333, 0.5138], ["Si", 0.6667, 1.0, 0.5138], ["Si", 0.8333, 0.3333, 0.5138], ["Si", 0.0, 0.6667, 0.5138], ["Si", 0.0, 0.1667, 0.5138], ["C", 0.1667, 0.6667, 0.4993], ["C", 0.3333, 0.0, 0.4993], ["C", 0.1667, 0.1667, 0.4993], ["C", 0.3333, 0.5, 0.4993], ["C", 0.5, 0.8333, 0.4993], ["C", 0.5, 0.3333, 0.4993], ["C", 0.6667, 0.6667, 0.4993], ["C", 0.8333, 0.0, 0.4993], ["C", 0.6667, 0.1667, 0.4993], ["C", 0.8333, 0.5, 0.4993], ["C", 0.0, 0.8333, 0.4993], ["C", 0.0, 0.3333, 0.4993], ["Si", 0.1667, 0.6667, 0.4559], ["Si", 0.3333, 0.0, 0.4559], ["Si", 0.1667, 0.1667, 0.4559], ["Si", 0.3333, 0.5, 0.4559], ["Si", 0.5, 0.8333, 0.4559], ["Si", 0.5, 0.3333, 0.4559], ["Si", 0.6667, 0.6667, 0.4559], ["Si", 0.8333, 0.0, 0.4559], ["Si", 0.6667, 0.1667, 0.4559], ["Si", 0.8333, 0.5, 0.4559], ["Si", 0.0, 0.8333, 0.4559], ["Si", 0.0, 0.3333, 0.4559], ["C", 1.0, 0.5, 0.4416], ["C", 0.1667, 0.8333, 0.4416], ["C", 0.0, 0.0, 0.4416], ["C", 0.1667, 0.3333, 0.4416], ["C", 0.3333, 0.6667, 0.4416], ["C", 0.3333, 0.1667, 0.4416], ["C", 0.5, 0.5, 0.4416], ["C", 0.6667, 0.8333, 0.4416], ["C", 0.5, 1.0, 0.4416], ["C", 0.6667, 0.3333, 0.4416], ["C", 0.8333, 0.6667, 0.4416], ["C", 0.8333, 0.1667, 0.4416], ["Si", 1.0, 0.5, 0.3981], ["Si", 0.1667, 0.8333, 0.3981], ["Si", 0.0, 0.0, 0.3981], ["Si", 0.1667, 0.3333, 0.3981], ["Si", 0.3333, 0.6667, 0.3981], ["Si", 0.3333, 0.1667, 0.3981], ["Si", 0.5, 0.5, 0.3981], ["Si", 0.6667, 0.8333, 0.3981], ["Si", 0.5, 1.0, 0.3981], ["Si", 0.6667, 0.3333, 0.3981], ["Si", 0.8333, 0.6667, 0.3981], ["Si", 0.8333, 0.1667, 0.3981], ["C", 0.1667, 0.6667, 0.3836], ["C", 0.3333, 0.0, 0.3836], ["C", 0.1667, 0.1667, 0.3836], ["C", 0.3333, 0.5, 0.3836], ["C", 0.5, 0.8333, 0.3836], ["C", 0.5, 0.3333, 0.3836], ["C", 0.6667, 0.6667, 0.3836], ["C", 0.8333, 0.0, 0.3836], ["C", 0.6667, 0.1667, 0.3836], ["C", 0.8333, 0.5, 0.3836], ["C", 0.0, 0.8333, 0.3836], ["C", 0.0, 0.3333, 0.3836], ["H", 0.1667, 0.6667, 0.359], ["H", 0.3333, 0.0, 0.359], ["H", 0.1667, 0.1667, 0.359], ["H", 0.3333, 0.5, 0.359], ["H", 0.5, 0.8333, 0.359], ["H", 0.5, 0.3333, 0.359], ["H", 0.6667, 0.6667, 0.359], ["H", 0.8333, 0.0, 0.359], ["H", 0.6667, 0.1667, 0.359], ["H", 0.8333, 0.5, 0.359], ["H", 0.0, 0.8333, 0.359], ["H", 0.0, 0.3333, 0.359], ["Si", 0.9997, 0.5, 0.001], ["Si", 0.1686, 0.8322, 0.0006], ["Si", 0.0032, 0.005, 0.9977], ["Si", 0.168, 0.3337, 0.0001], ["Si", 0.3323, 0.6625, 0.0002], ["Si", 0.3324, 0.1655, 0.9995], ["Si", 0.5, 0.5017, 0.9991], ["Si", 0.667, 0.833, 0.9998], ["Si", 0.4976, 0.9954, 0.9998], ["Si", 0.6651, 0.3289, 0.0002], ["Si", 0.8304, 0.6685, 0.9999], ["Si", 0.8316, 0.1648, 0.0002], ["C", 0.166, 0.6646, 0.0149], ["C", 0.3341, 0.9999, 0.0145], ["C", 0.1675, 0.1676, 0.0142], ["C", 0.3337, 0.4984, 0.0148], ["C", 0.499, 0.831, 0.0139], ["C", 0.5004, 0.3334, 0.0132], ["C", 0.6661, 0.6669, 0.0147], ["C", 0.8346, 0.9998, 0.0136], ["C", 0.6641, 0.1633, 0.0145], ["C", 0.8321, 0.5001, 0.0135], ["C", 0.0002, 0.8345, 0.0127], ["C", 0.9993, 0.3329, 0.014], ["Si", 0.1665, 0.666, 0.058], ["Si", 0.3338, 0.0002, 0.0577], ["Si", 0.1667, 0.1668, 0.0575], ["Si", 0.3336, 0.4995, 0.0578], ["Si", 0.4997, 0.8328, 0.0576], ["Si", 0.4998, 0.3333, 0.0573], ["Si", 0.6664, 0.6667, 0.0578], ["Si", 0.8338, 0.9998, 0.0573], ["Si", 0.6656, 0.1656, 0.0578], ["Si", 0.8331, 0.5001, 0.0577], ["Si", 0.9998, 0.8339, 0.0571], ["Si", 1.0, 0.3332, 0.0577], ["C", 0.1667, 0.5, 0.0722], ["C", 0.3333, 0.8333, 0.0722], ["C", 0.1667, 1.0, 0.0722], ["C", 0.3333, 0.3333, 0.0722], ["C", 0.5, 0.6667, 0.0722], ["C", 0.5, 0.1667, 0.0722], ["C", 0.6667, 0.5, 0.0722], ["C", 0.8333, 0.8333, 0.0722], ["C", 0.6667, 1.0, 0.0722], ["C", 0.8333, 0.3333, 0.0722], ["C", 0.0, 0.6667, 0.0722], ["C", 0.0, 0.1667, 0.0722], ["Si", 0.1667, 0.5, 0.1157], ["Si", 0.3333, 0.8333, 0.1157], ["Si", 0.1667, 1.0, 0.1157], ["Si", 0.3333, 0.3333, 0.1157], ["Si", 0.5, 0.6667, 0.1157], ["Si", 0.5, 0.1667, 0.1157], ["Si", 0.6667, 0.5, 0.1157], ["Si", 0.8333, 0.8333, 0.1157], ["Si", 0.6667, 1.0, 0.1157], ["Si", 0.8333, 0.3333, 0.1157], ["Si", 0.0, 0.6667, 0.1157], ["Si", 0.0, 0.1667, 0.1157], ["C", 0.1667, 0.6667, 0.1301], ["C", 0.3333, 0.0, 0.1301], ["C", 0.1667, 0.1667, 0.1301], ["C", 0.3333, 0.5, 0.1301], ["C", 0.5, 0.8333, 0.1301], ["C", 0.5, 0.3333, 0.1301], ["C", 0.6667, 0.6667, 0.1301], ["C", 0.8333, 0.0, 0.1301], ["C", 0.6667, 0.1667, 0.1301], ["C", 0.8333, 0.5, 0.1301], ["C", 0.0, 0.8333, 0.1301], ["C", 0.0, 0.3333, 0.1301], ["Si", 0.1667, 0.6667, 0.1735], ["Si", 0.3333, 0.0, 0.1735], ["Si", 0.1667, 0.1667, 0.1735], ["Si", 0.3333, 0.5, 0.1735], ["Si", 0.5, 0.8333, 0.1735], ["Si", 0.5, 0.3333, 0.1735], ["Si", 0.6667, 0.6667, 0.1735], ["Si", 0.8333, 0.0, 0.1735], ["Si", 0.6667, 0.1667, 0.1735], ["Si", 0.8333, 0.5, 0.1735], ["Si", 0.0, 0.8333, 0.1735], ["Si", 0.0, 0.3333, 0.1735], ["C", 1.0, 0.5, 0.1878], ["C", 0.1667, 0.8333, 0.1878], ["C", 0.0, 0.0, 0.1878], ["C", 0.1667, 0.3333, 0.1878], ["C", 0.3333, 0.6667, 0.1878], ["C", 0.3333, 0.1667, 0.1878], ["C", 0.5, 0.5, 0.1878], ["C", 0.6667, 0.8333, 0.1878], ["C", 0.5, 1.0, 0.1878], ["C", 0.6667, 0.3333, 0.1878], ["C", 0.8333, 0.6667, 0.1878], ["C", 0.8333, 0.1667, 0.1878], ["Si", 1.0, 0.5, 0.2313], ["Si", 0.1667, 0.8333, 0.2313], ["Si", 0.0, 0.0, 0.2313], ["Si", 0.1667, 0.3333, 0.2313], ["Si", 0.3333, 0.6667, 0.2313], ["Si", 0.3333, 0.1667, 0.2313], ["Si", 0.5, 0.5, 0.2313], ["Si", 0.6667, 0.8333, 0.2313], ["Si", 0.5, 1.0, 0.2313], ["Si", 0.6667, 0.3333, 0.2313], ["Si", 0.8333, 0.6667, 0.2313], ["Si", 0.8333, 0.1667, 0.2313], ["C", 0.1667, 0.6667, 0.2458], ["C", 0.3333, 0.0, 0.2458], ["C", 0.1667, 0.1667, 0.2458], ["C", 0.3333, 0.5, 0.2458], ["C", 0.5, 0.8333, 0.2458], ["C", 0.5, 0.3333, 0.2458], ["C", 0.6667, 0.6667, 0.2458], ["C", 0.8333, 0.0, 0.2458], ["C", 0.6667, 0.1667, 0.2458], ["C", 0.8333, 0.5, 0.2458], ["C", 0.0, 0.8333, 0.2458], ["C", 0.0, 0.3333, 0.2458], ["H", 0.1667, 0.6667, 0.2704], ["H", 0.3333, 0.0, 0.2704], ["H", 0.1667, 0.1667, 0.2704], ["H", 0.3333, 0.5, 0.2704], ["H", 0.5, 0.8333, 0.2704], ["H", 0.5, 0.3333, 0.2704], ["H", 0.6667, 0.6667, 0.2704], ["H", 0.8333, 0.0, 0.2704], ["H", 0.6667, 0.1667, 0.2704], ["H", 0.8333, 0.5, 0.2704], ["H", 0.0, 0.8333, 0.2704], ["H", 0.0, 0.3333, 0.2704], ["O", 0.8745, 0.392, 0.8485], ["O", 0.2743, 0.2483, 0.9026], ["O", 0.5964, 0.3451, 0.7386], ["O", 0.8044, 0.6116, 0.7216], ["Zr", 0.6746, 0.1466, 0.9325], ["O", 0.8154, 0.6593, 0.9614], ["Ga", 0.5378, 0.942, 0.7596], ["Zr", 0.949, 0.8257, 0.8172], ["O", 0.3283, 0.6862, 0.6676], ["O", 0.5099, 0.8768, 0.7202], ["O", 0.3073, 0.2743, 0.8385], ["Ga", 0.6813, 0.9926, 0.6942], ["O", 0.0339, 0.8913, 0.7316], ["O", 0.0049, 0.9995, 0.6666], ["O", 0.293, 0.4914, 0.8578], ["Zr", 0.2485, 0.5778, 0.7606], ["Ga", 0.8645, 0.1196, 0.8111], ["O", 0.8063, 0.8286, 0.9002], ["O", 0.2222, 0.7315, 0.8399], ["Zr", 0.0013, 0.6963, 0.7502], ["O", 0.5116, 0.7443, 0.8394], ["Ga", 0.2734, 0.8472, 0.8067], ["O", 0.5258, 0.3845, 0.7986], ["O", 0.3186, 0.6472, 0.9629], ["O", 0.1571, 0.9516, 0.9139], ["O", 0.8778, 0.6168, 0.8293], ["Ga", 0.4651, 0.2767, 0.8992], ["O", 0.8605, 0.2757, 0.7907], ["O", 0.3965, 0.037, 0.8226], ["O", 0.1078, 0.8303, 0.789], ["Ga", 0.9009, 0.2689, 0.8765], ["O", 0.1666, 0.3425, 0.9622], ["O", 0.3048, 0.2601, 0.7221], ["O", 0.5069, 0.5186, 0.9618], ["Zr", 0.6424, 0.5327, 0.7627], ["O", 0.5254, 0.5646, 0.7263], ["O", 0.7633, 0.8803, 0.7187], ["O", 0.9124, 0.431, 0.722], ["O", 0.1808, 0.7086, 0.7305], ["Ga", 0.3469, 0.4277, 0.7], ["O", 0.1731, 0.8514, 0.6678], ["O", 0.1849, 0.8283, 0.9637], ["O", 0.3284, 0.1588, 0.9621], ["O", 0.7908, 0.877, 0.8323], ["O", 0.5421, 0.1134, 0.7634], ["Ga", 0.3816, 0.1969, 0.8109], ["Ga", 0.9834, 0.8372, 0.8928], ["O", 0.6121, 0.5483, 0.8526], ["Ga", 0.6334, 0.8062, 0.8049], ["O", 0.4768, 0.9235, 0.8799], ["Ga", 0.8346, 0.4964, 0.6885], ["Zr", 0.6829, 0.8934, 0.8729], ["O", 0.8185, 0.1645, 0.9629], ["O", 0.7776, 0.1549, 0.7224], ["O", 0.3167, 0.166, 0.6662], ["Zr", 0.7482, 0.2846, 0.7525], ["Zr", 0.3362, 0.6976, 0.8689], ["O", 0.0492, 0.9095, 0.855], ["Ga", 0.9232, 0.4691, 0.8086], ["Ga", 0.1772, 0.1183, 0.9366], ["O", 0.0804, 0.3594, 0.8988], ["Zr", 0.1614, 0.055, 0.6979], ["O", 0.5257, 0.7222, 0.9004], ["Ga", 0.9013, 0.9477, 0.7493], ["Ga", 0.1654, 0.2217, 0.7625], ["O", 0.034, 0.1506, 0.7275], ["Zr", 0.7519, 0.4842, 0.8652], ["Zr", 0.8216, 0.5027, 0.9355], ["O", 0.824, 0.6545, 0.666], ["O", 0.2049, 0.4615, 0.7203], ["O", 0.5153, 0.9934, 0.6681], ["O", 0.4954, 0.5159, 0.6688], ["O", 0.8209, 0.4971, 0.7742], ["O", 0.2843, 0.1435, 0.7742], ["O", 0.6796, 0.3488, 0.6686], ["O", 0.9978, 0.5015, 0.9612], ["O", 0.7667, 0.0878, 0.898], ["Zr", 0.1597, 0.4951, 0.9363], ["O", 0.2389, 0.4031, 0.7807], ["O", 0.678, 0.324, 0.9619], ["Zr", 0.6329, 0.6772, 0.9317], ["O", 0.4972, 0.9896, 0.9612], ["O", 0.842, 0.1572, 0.6675], ["O", 0.6661, 0.8263, 0.9623], ["O", 0.5657, 0.2646, 0.8627], ["Zr", 0.3132, 0.9044, 0.9282], ["Zr", 0.3234, 0.8375, 0.6957], ["O", 0.0858, 0.5681, 0.7834], ["O", 0.6644, 0.8363, 0.6661], ["O", 0.6971, 0.0612, 0.8395], ["O", 0.9079, 0.6351, 0.8976], ["O", 0.5328, 0.6264, 0.7875], ["O", 0.0148, 0.0224, 0.9604], ["O", 0.9873, 0.0669, 0.7861], ["O", 0.1652, 0.3325, 0.6689], ["O", 0.2332, 0.6943, 0.9098], ["O", 0.824, 0.7547, 0.774], ["Ga", 0.1793, 0.2917, 0.8675], ["O", 0.7002, 0.9618, 0.7798], ["Zr", 0.4458, 0.4974, 0.8267], ["Zr", 0.6851, 0.6903, 0.6958], ["Zr", 0.9912, 0.3056, 0.7005], ["O", 0.9912, 0.1995, 0.8484], ["O", 0.4734, 0.1212, 0.9153], ["O", 0.9864, 0.4816, 0.6673], ["O", 0.38, 0.7934, 0.7808], ["Ga", 0.4175, 0.1751, 0.7414], ["Ga", 0.5406, 0.0805, 0.8525], ["O", 0.3244, 0.0151, 0.7165], ["O", 0.8032, 0.3424, 0.9068], ["O", 0.6282, 0.4632, 0.9105]]}, "definitions": "The barrier for holes is the channel's valence edge less the insulator's, and that for electrons is the insulator's conduction edge less the channel's. By our own rule, the glass's valence edge passes over one filled level for every 20 anions, which in oxides usually puts it 0.2 to 0.7 eV under the highest, and with nitrogen can put it further. Its conduction edge passes over up to as many empty levels that are spread over fewer than ten atoms.", "run_times": ["r²SCAN and HSE06 on the channel's crystal (8 atoms): 8 s on 16 vCPUs (Intel Xeon).", "melt, quench and vibrations of the glass with PET-MAD, 6 runs (110 atoms): 1,661 to 1,994 s each on 4 vCPUs (AMD EPYC).", "r²SCAN relaxation of the glass in the DFT code, 6 runs (110 atoms): 145 to 671 s each on 16 vCPUs (AMD EPYC, Intel Xeon).", "levels of the glass in the DFT code, once with HSE06 and twice with dielectric-dependent PBE0, 6 runs (110 atoms): 253 to 833 s each on 16 vCPUs (AMD EPYC, Intel Xeon).", "melt and quench of the insulator on the channel with PET-MAD, 10 runs (279 atoms): 617 to 3,251 s each on 16 vCPUs (AMD EPYC, Intel Xeon).", "r²SCAN relaxation of the stack in the DFT code, 10 runs (375 atoms): 192 to 665 s each on 16 vCPUs (AMD EPYC, Intel Xeon)."]}